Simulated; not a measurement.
{"formula": "Ti3TaN4", "space_group": "Pm-3m", "property": "electric field gradients and quadrupole couplings", "method": {"name": "r²SCAN", "program": "dft", "known_error": "In our tests on 74 crystals, 83 quadrupole couplings of various elements lay typically 10% from the measured ones, and within 25% four times in five, though small ones can be far off."}, "notes": ["The gradients are for atoms at rest. Vzz is the tensor's principal value of largest size. A coupling is the size of eQVzz/h, for the isotope's tabulated quadrupole moment Q (Stone, IAEA, INDC(NDS)-0833, 2021). A site's number counts its element's sites in the structure's order.", "Spin–orbit coupling is left out, which can move the gradients at and beside Ta. In our tests it moved some heavy elements' by next to nothing, and Bi's in Bi₂Se₃ by over half."], "caution": "Some of these results are doubtful; see the notes after them.", "structure": {"cell": {"a": 4.28}, "sites": [["Ti", "3c", 0, 0.5, 0.5], ["Ta", "1a", 0, 0, 0], ["N", "1b", 0.5, 0.5, 0.5], ["N", "3d", 0.5, 0, 0]], "relaxed_in": "r²SCAN", "starting_structure": "an ordered model of a disordered alloy, made by putting other elements into a structure from the Materials Project or the Crystallography Open Database and relaxing it with the learned potential PET-OMat"}, "values": {"sites": {"Ti": {"Vzz_1e21_V_per_m2": -0.34, "asymmetry": 0.0, "isotope": "49Ti", "quadrupole_coupling_size_MHz": 2.05, "highest_NQR_line_MHz": 0.44}, "Ta": {"Vzz_1e21_V_per_m2": 0.0}, "N1": {"Vzz_1e21_V_per_m2": 0.0}, "N2": {"Vzz_1e21_V_per_m2": -0.35, "asymmetry": 0.0, "Vzz_axis": "along ⟨100⟩ (towards a neighbouring Ta)", "isotope": "14N", "quadrupole_coupling_size_MHz": 0.173, "highest_NQR_line_MHz": 0.13}}}, "ground_state": {"method": "r²SCAN", "program": "dft", "energy_above_hull_meV_per_atom": 64, "magnetic_order": "none"}, "notes_on_the_results": {"notes": ["By Löwdin's projections, N2's p orbital along the axis of Vzz holds 1.44 electrons, and the two across it 1.43 each on average. These counts move charge from anions to cations, so they compare only between sites with like neighbours, and to about 0.03 electron. In our tests an imbalance of under 0.2 electron followed the gradient poorly.", "At Ti, a coarser mesh of k-points may change the gradient by up to a quarter, or by 0.04 × 10²¹ V/m² where it is small."]}, "run_times": {"this_property": ["r²SCAN single point with electric field gradients, 2 runs (8 atoms): 8 s (2,916 k-points) and 10 s (5,324 k-points) on 4 vCPUs (AMD EPYC).", "r²SCAN single point (8 atoms, 1,024 k-points): 5 s on 4 vCPUs (AMD EPYC).", "Together these used 92 vCPU-seconds."]}}